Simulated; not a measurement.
{"material": "amorphous Al₇₈Ti₂₂ oxide", "nominal_atomic_percent": {"Al": 29.89, "O": 61.69, "Ti": 8.43}, "how_its_cells_were_made": "The learned potential PET-MAD-S 1.6 cooled 6 melts of about 100 atoms (starting temperature 2800 to 3800 K) at 62 to 84 K/ps, with its pressure corrected to DFT's, to 45% of their starting temperature, and then to 300 K in a few ps. VASP, in r²SCAN+rVV10 without spin, then relaxed each glass's atoms and volume at 0 K. Springs kept the hot anions from pairing. So fast a quench leaves more disorder than a real glass has, and the composition may really crystallise or unmix.", "cell": "Number 6 of 6. One cell's values scatter about the glass's.", "atoms_in_the_cell": {"Al": 30, "O": 63, "Ti": 9}, "structure": {"method": "A learned potential's quench, last relaxed in r²SCAN+rVV10 by our DFT code.", "cubic_cell_side_angstrom": 10.382, "positions_angstrom": {"Al": [[4.89, 9.86, 7.24], [2.47, 2.81, 3.69], [10.33, 6.51, 0.76], [6.14, 1.58, 10.19], [2.88, 0.79, 6.12], [8.64, 10.14, 10.18], [1.13, 0.61, 3.15], [4.04, 0.72, 1.65], [6.81, 8.43, 8.9], [10.35, 2.06, 0.51], [0.3, 9.01, 5.46], [2.23, 4.11, 0.9], [7.71, 4.31, 5.09], [9.49, 2.97, 3.53], [6.42, 9.57, 1.63], [9.38, 8.82, 2.64], [8.26, 2.39, 8.29], [4.32, 4.33, 9.18], [7.51, 6.82, 1.92], [10.32, 4.09, 6.73], [3.08, 3.67, 6.73], [2.57, 9.02, 3.98], [7.92, 7.6, 4.97], [4.46, 4.83, 2.28], [2.73, 7.72, 6.4], [3.9, 9.2, 9.99], [4.78, 7.45, 2.99], [5.13, 5.72, 5.51], [0.34, 0.87, 7.92], [3.16, 1.47, 9.28]], "O": [[1.36, 7.54, 7.55], [9.64, 3.21, 1.67], [1.87, 0.08, 4.82], [9.96, 2.53, 7.66], [2.39, 8.21, 10.06], [9.47, 3.96, 5.13], [5.02, 7.93, 9.35], [3.66, 2.97, 8.33], [9.43, 5.45, 7.52], [6.37, 9.12, 7.38], [1.59, 4.49, 6.78], [1.63, 7.92, 4.99], [8.87, 5.82, 1.29], [4.64, 9.44, 1.19], [5.87, 5.16, 9.14], [6.99, 7.46, 0.23], [0.25, 0.64, 1.54], [1.89, 9.43, 2.45], [6.51, 2.93, 4.98], [3.26, 5.7, 8.82], [10.03, 9.77, 3.96], [7.68, 1.36, 6.75], [3.98, 4.36, 0.52], [7.88, 3.95, 3.21], [2.05, 1.13, 7.73], [1.38, 5.58, 0.47], [8.93, 1.5, 9.8], [7.5, 9.35, 4.92], [8.6, 8.9, 8.9], [6.37, 8.02, 2.61], [0.04, 8.13, 1.39], [2.87, 2.51, 5.4], [4.19, 8.65, 4.0], [4.2, 6.65, 1.51], [6.76, 10.27, 10.2], [7.51, 3.9, 6.99], [8.41, 1.54, 3.91], [0.73, 2.3, 3.7], [1.56, 2.71, 0.02], [2.68, 0.24, 0.23], [4.11, 6.75, 6.36], [6.97, 2.54, 1.12], [2.87, 1.38, 2.76], [6.45, 2.32, 8.63], [4.28, 0.06, 8.79], [0.3, 10.23, 9.47], [2.63, 4.23, 2.65], [4.77, 1.08, 6.37], [8.27, 9.63, 1.54], [7.0, 6.01, 5.3], [3.33, 9.39, 6.57], [4.48, 1.8, 0.27], [10.07, 10.34, 6.52], [5.02, 3.25, 2.91], [5.81, 0.68, 2.54], [8.33, 4.01, 9.63], [4.8, 4.17, 6.41], [9.39, 7.81, 6.01], [10.29, 6.91, 9.44], [8.63, 7.36, 3.33], [4.76, 5.83, 3.79], [7.58, 6.93, 8.07], [6.41, 5.35, 1.55]], "Ti": [[9.42, 7.41, 7.89], [5.38, 6.49, 0.07], [5.95, 2.46, 6.67], [7.99, 4.1, 1.19], [1.21, 9.57, 0.6], [6.47, 2.33, 3.08], [7.68, 5.11, 8.32], [8.46, 0.38, 5.34], [1.85, 6.7, 9.14]]}}, "density": {"method": "The volume that VASP's r²SCAN+rVV10 gave after the learned potential's quench.", "known_error": "It was 4% from the measured density (root mean square) in 45 oxide glasses and dense films.", "g_per_cm3": 3.34}, "thermal_conductivity": {"method": "Calculated by the harmonic theory of Allen and Feldman, in r²SCAN+rVV10 without spin, by our plane-wave PAW DFT code. That relaxed the cell's atoms again at its volume, to 0.003 eV/Å, and found its force constants by perturbation theory, at 500 eV and Γ. They were interpolated to 4×4×4 wavevectors, with the long-ranged forces of the Born charges. A mode's diffusivity sums its couplings to the others by the heat flux, and we gave that sum's delta function a Gaussian's standard deviation of 1.4 meV, which is four spacings of the lower half of the modes. The modes have Bose–Einstein statistics, and the structure is frozen at every temperature. Anharmonicity, the long free paths of sound waves, any electrons' heat and a film's interfaces are left out.", "known_error": "It usually reads low, and it failed its check on films. For about 55 bulk oxide glasses at room temperature, it gave a median 0.8 of the measured value, and 0.65 to 1.1 for eight in ten. About a quarter of those were measured as diffusivities, which we multiplied by our own heat capacities. For 19 oxide and nitride films the median was 0.8 too, but that range was 0.5 to 1.6, and it predicted the changes between one laboratory's films no better than assuming none. In–Zn and In–Ga–Zn oxides read 0.45 to 0.75, and no oxide of Hf or Zr could be checked. Other temperatures are nearly unchecked, and the cold values can be much lower still, as Si₃N₄'s was at 100 K.", "at_300_k_w_per_m_k": 1.37, "along_x_y_and_z_at_300_k_w_per_m_k": [1.39, 1.34, 1.39], "by_temperature_w_per_m_k": {"100 K": 0.53, "150 K": 0.833, "200 K": 1.07, "250 K": 1.24, "300 K": 1.37, "400 K": 1.54, "500 K": 1.63, "600 K": 1.69}}, "dielectric_response": {"method": "Perturbation theory in r²SCAN+rVV10 by our DFT code, on a shifted 2×2×2 mesh, with the ions' part from the harmonic modes at Γ. One soft mode can dominate that part in a cell.", "known_error": "These weren't themselves checked against measurements. In 356 oxide cells both constants were a median 2% above those of a method in VASP, whose static constant erred by about 25% against measured oxides. That one was 1.6 to 1.8 times too high for five of nine films with much La or Zr, and only 0.4 to 0.6 of the four highest measured constants, those of Nb₂O₅, SrTa₂O₆, LaLuO₃ and a bismuth borate.", "electronic_dielectric_constant": 3.45, "static_dielectric_constant": 12.9, "mean_born_charges_e": {"Al": 2.93, "O": -2.03, "Ti": 4.46}}, "run_times": ["r²SCAN+rVV10 relaxation, perturbation theory with a field and Allen–Feldman sums in our DFT code (102 atoms): 400 s on 16 vCPUs (AMD EPYC)."]}